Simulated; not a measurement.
{"formula": "K2Fe3(P2O7)2·2H2O", "space_group": "P2_1/c", "property": "altermagnetism and spin splitting", "method": {"name": "r²SCAN+U (U = 2.5 eV on Fe)", "program": "dft", "known_error": "Its classing of a given order agreed with a second analysis for all 137 antiferromagnets in our tests, and r²SCAN overstated the largest splitting by 40% in the one metal that we set against photoemission (Yang et al., arXiv:2405.12575)."}, "notes": ["These values belong to the calculated collinear order, which may well not be the real one, and another order would have others.", "The splittings leave out spin–orbit coupling, and are between each band and the same band of the other spin at its k-point. A mean splitting is over a mesh of 251 k-points that is skewed to keep off the planes where symmetry allows no splitting. Bands are paired in order of energy, which understates a splitting where they cross.", "The remaining notes are on the crystal's structure and ground state.", "In our tests on oxides, the gap in r²SCAN with a U missed measured ones by 0.5 eV on average, and was about as often too wide as too narrow.", "r²SCAN+U can choose the wrong magnetic order, or give one to a crystal that really has none."], "caution": "Some of these results are doubtful; see the notes after them.", "structure": {"cell": {"a": 9.095, "b": 8.207, "c": 9.347, "beta": 97.94}, "sites": [["K", "4e", 0.4229, 0.2285, 0.0192], ["Fe", "2a", 0, 0, 0], ["Fe", "4e", 0.1388, 0.6427, 0.9981], ["H", "4e", 0.2193, 0.0362, 0.7298], ["H", "4e", 0.3806, 0.5045, 0.2078], ["P", "4e", 0.0988, 0.1988, 0.2896], ["P", "4e", 0.3041, 0.5638, 0.7319], ["O", "4e", 0.0078, 0.2039, 0.1404], ["O", "4e", 0.0353, 0.079, 0.389], ["O", "4e", 0.1344, 0.1366, 0.8601], ["O", "4e", 0.1848, 0.6254, 0.6128], ["O", "4e", 0.2596, 0.1261, 0.2636], ["O", "4e", 0.2798, 0.4952, 0.1547], ["O", "4e", 0.3053, 0.6526, 0.8747], ["O", "4e", 0.4553, 0.5493, 0.6849]], "relaxed_in": "r²SCAN+U (U = 2.5 eV on Fe)", "starting_structure": "a measured one from the Crystallography Open Database"}, "values": {"is_altermagnet": true, "largest_spin_moment_within_a_sphere_μB": 3.52, "wave_type": "d", "mean_splitting_in_the_top_1_eV_of_filled_states_eV": 0.001, "mean_splitting_in_the_bottom_1_eV_of_empty_states_eV": 0.003, "largest_splitting_in_those_filled_states_eV": 0.004, "is_clearly_below_other_sorts_of_order": false, "best_other_order_less_best_altermagnet_meV_per_magnetic_atom": 0.0}, "ground_state": {"method": "r²SCAN+U", "program": "dft", "energy_above_hull_meV_per_atom": 0, "magnetic_order": "antiferromagnetic"}, "notes_on_the_results": {"notes": ["In the calculated order, spins are parallel out to 3.45 Å, and opposed in all of the Fe1–Fe2 pairs at 4.80 Å and in all of the Fe2–Fe2 pairs at 4.99 Å. An element's sites are numbered as they come in the structure. The real crystal's pattern can be another.", "It is an altermagnet, of d-wave type. No translation or inversion takes one spin's atoms to the other's, but a twofold screw rotation does. So the two spins' bands are split, with a sign that changes across two surfaces through Γ. Of the orders that were searched, the best that isn't an altermagnet lies within 0.5 meV per Fe of it, which is too close to rank. That compares the best order of each sort on the structure and k-points of the search's rougher runs, and so leaves out what each gains by relaxing. The two oppose about the same shares of the near pairs of spins, so a list of orders by those shares may show them as one. An order that alternates from cell to cell is no altermagnet. For each of the 7 distinct ways to double the cell, the one that is most like this order was also run, with no atom moved from this order's own relaxed structure. The lowest of those, which alternates across the (100) planes, lies within 0.5 meV per Fe of it, which is too close to rank. The energy that is given for the best other order counts the lowest of the doubled cells too."]}, "run_times": {"this_property": ["r²SCAN+U single point with band energies (58 atoms, 54 k-points, bands at 125 k-points, spin-polarised): 2.7 min on 16 vCPUs (AMD EPYC).", "r²SCAN+U single point, 8 runs (spin-polarised): from 42 s (58 atoms, 32 k-points) to 3.7 min (116 atoms, 16 k-points) on 16 vCPUs (AMD EPYC), summing to 19 min.", "Together these used 5.7 vCPU-hours."]}}